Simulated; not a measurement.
{"formula": "NaBaPaO4", "space_group": "Imma", "property": "orbital make-up of the electronic states", "method": {"name": "r²SCAN, with Löwdin's projections of the states", "program": "our DFT code", "known_error": "In our tests on 61 crystals, our DFT code and VASP agreed within 0.05 eV on a centre and 1 point on a share nine times in ten, but another choice of orbitals often changes a share by 10 to 60% of itself, and typically moves a centre by 0.1 eV, or by 0.3 for an early metal's d and 0.7 for a metal's p."}, "notes": ["Our DFT code projects the states on free atoms' orbitals, made orthogonal by Löwdin's method, and our own script averages over energy, so counts and shares are approximate.", "A shell's centre is the mean energy of the middle 80% of its filled states, over all its element's atoms, and its marks are the means around their 10% and 90% points. Its count includes its share of the bonds, so a formally empty shell has one too.", "What a shell has below the lowest energy that is counted, as in the 2s bands of N, O and F, is left out, so its count can be short.", "Energies are from the valence-band top, and states are counted down to −12 eV, or −17 for Ba 5p. A shell may have gaps between its marks, so its centre is a mean and needn't be a level. Weight in a distant band can pull a mark far out, and the centre too.", "In reality the 5f states of Pa are much changed by spin–orbit coupling and by correlation, which are left out, so their figures are only a rough guide.", "The shares of the highest filled and the lowest empty state are means over any states that are degenerate with them. Those within 0.3 eV can differ, since a flatter band nearby can outweigh that state.", "The rest of the states lies in shells that aren't named, such as most elements' outer s, or in no orbital, as between the atoms. Most metals' empty p shells aren't projected on, so their neighbours' counts and shares take in part of that weight.", "The empty d shell of Ba is projected on for the shares, and not for the counts.", "The d shells of Ba and Pa are wide enough to take in part of the neighbours' states, so their weight in the filled states can be too high.", "These states are calculated without spin–orbit coupling, which would split Ba 5p.", "The remaining notes are on the crystal's structure and ground state.", "Few compounds of Pa have been made, so a missing competing phase is likelier than usual.", "Where empty 5f levels set the gap, that in r²SCAN can be far narrower than a hybrid functional's, and we haven't tested it against measurement.", "With spin–orbit coupling a gap in r²SCAN is usually too narrow, so it needn't be nearer the real one than the gap without."], "values": {"filled_shells": {"Ba 5p": {"electrons_per_atom": 5.9, "centre_eV": -10.6, "lower_mark_eV": -11.2, "upper_mark_eV": -9.6}, "Pa 6d": {"electrons_per_atom": 1.7, "centre_eV": -2.53, "lower_mark_eV": -3.1, "upper_mark_eV": -1.3}, "Pa 5f": {"electrons_per_atom": 1.5, "centre_eV": -1.21, "lower_mark_eV": -2.3, "upper_mark_eV": -0.1}, "O 2p": {"electrons_per_atom": 4.9, "centre_eV": -1.56, "lower_mark_eV": -2.9, "upper_mark_eV": -0.4}}, "shares_within_0.3_eV_of_the_valence_band_top_percent": {"O 2p": 73, "Pa 5f": 14, "Ba 5d": 4, "the rest": 10}, "shares_within_0.3_eV_of_the_conduction_band_bottom_percent": {"Pa 5f": 94, "Ba 5d": 2, "O 2p": 1, "the rest": 2}, "shares_of_the_highest_filled_state_percent": {"O 2p": 75, "Pa 5f": 8, "Ba 5d": 6, "the rest": 11}, "shares_of_the_lowest_empty_state_percent": {"Pa 5f": 90, "Ba 5d": 8, "O 2p": 1, "the rest": 2}}, "structure": {"cell": {"a": 7.211, "b": 7.239, "c": 9.854}, "sites": [["Na", "4c", 0.25, 0.25, 0.25], ["Ba", "4e", 0, 0.25, 0.639], ["Pa", "4a", 0, 0, 0], ["O", "8h", 0, 0.0254, 0.2075], ["O", "8i", 0.1921, 0.25, 0.9927]], "relaxed_in": "r²SCAN", "starting_structure": "a calculated one from the Alexandria database"}, "ground_state": {"method": "r²SCAN", "program": "our DFT code", "energy_above_hull_meV_per_atom": 70, "magnetic_order": "none"}, "notes_on_the_results": {"notes": ["The highest energy at which Ba 5p holds most of the states is −10.30 eV, and the next band begins 6.85 eV above that."]}, "run_times": {"this_property": ["Our DFT code, r²SCAN single point with density of states, 2 runs (14 atoms, 5×5×5 k-mesh, 11×11×11 k-mesh for the density of states): 38 to 44 s each on 16 vCPUs (Intel Xeon).", "Of these, the runs added for the analysis of the shells (methods run: r²SCAN) used 10 vCPU-minutes.", "Of these, the runs added for the analysis of the band edges (methods run: r²SCAN) used 12 vCPU-minutes.", "A calculation may also rest on runs that weren't added for it."]}}